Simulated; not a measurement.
{"formula": "YAl", "space_group": "Pm-3m", "property": "relaxed structure and formation energy", "method": {"name": "r²SCAN", "program": "dft", "known_error": "On alloys and other crystals with few anions or none in our tests, it missed measured formation enthalpies by 0.05 eV per atom and volumes by 1.5% on average. Its competing phases and elements may have used any of our builds. Put on one zero, their energies agreed within 0.13 meV per atom in nine of ten, but about one magnetic run in fifty ended in another state."}, "notes": ["The hull is built from a list of measured and predicted phases of these elements, in the same method. Most of those were relaxed by a learned potential and then loosely by DFT, which in a few left the potential's cell as it was.", "In our tests the cohesive energies of 22 transition metals missed by 0.4 eV per atom on average, and a compound carries its elements' errors in proportion.", "The states at the Fermi level are averaged over about 0.1 eV.", "The formation energy is relative to hcp Y (ferromagnetic in r²SCAN, unlike the real metal; the moments lower that metal by about 40 meV per Y atom) and fcc Al.", "A real form can lie above another if it is made at high pressure or temperature. DFT can also misrank two forms, as r²SCAN puts rutile above anatase, and hcp Co above bcc."], "values": {"formation_energy_eV_per_atom": -0.438, "energy_above_hull_meV_per_atom": 41, "cohesive_energy_eV_per_atom": 4.29, "band_gap_eV": 0.0, "states_at_fermi_level_per_eV_per_atom": 0.32, "unenhanced_sommerfeld_coefficient_mJ_per_K2_per_mol_of_atoms": 0.74, "density_g_per_cm3": 4.12, "volume_Å3_per_atom": 23.36, "magnetic_order": "none", "dimensions_of_bonding": 3, "is_polar": false, "nearest_neighbours_Å": {"Y–Al": 3.12}, "neighbours": {"Y": "8 Al at 3.12 Å and 6 Y at 3.60 Å", "Al": "8 Y at 3.12 Å [cube]"}, "shortest_distances_of_other_pairs_Å": {"Al–Al": 3.6}, "lowest_mixture_of_other_formulas": [{"formula": "Y3Al2", "space_group": "I4/mcm", "share_of_atoms": 0.625, "formation_energy_eV_per_atom": -0.4, "structure_is_by_analogy": true}, {"formula": "YAl2", "space_group": "Fd-3m", "share_of_atoms": 0.375, "formation_energy_eV_per_atom": -0.581, "structure_is_from": "the Materials Project"}], "energy_above_that_mixture_meV_per_atom": 30}, "measured": ["Measured on YAl (Cmcm): density 3.921 g/cm³ (X-ray density)."], "structure": {"cell": {"a": 3.602}, "sites": [["Y", "1a", 0, 0, 0], ["Al", "1b", 0.5, 0.5, 0.5]], "relaxed_in": "r²SCAN", "before_relaxation": {"source": "a calculated one from the Open Quantum Materials Database", "space_group": "Cmcm", "cell": {"a": 7.072, "b": 10.341, "c": 5.108}, "sites": [["Y", "4c", 0, 0.1263, 0.25], ["Y", "4c", 0, 0.651, 0.25], ["Al", "8g", 0.2295, 0.393, 0.25]]}}, "notes_on_the_results": {"notes": ["DFT reaches this structure both by itself and after a learned potential has taken the relaxation's first steps. No distortion of lower symmetry was looked for, except any that an order of spins or orbitals brings, so the crystal may be unstable against one.", "The crystal's relaxation began in space group Cmcm with 8 atoms in the primitive cell, and ended within 0.03 Å of the higher symmetry of space group Pm-3m.", "The crystal lies 41 meV per atom above another structure of this formula, one built by analogy with a form of TbAl, in space group Pbcm. That structure has a formation energy of −0.479 eV per atom and 23.5 Å³ per atom, and is listed with 16 atoms in its primitive cell. On its own mesh of k-points, that structure's gap is zero in r²SCAN.", "The relaxed crystal is itself among the listed phases, one from the Materials Project, and the Materials Project or the COD lists a sample in that entry's space group, which needn't be the relaxed crystal's.", "No lower state came from starting with parallel spins."]}, "run_times": {"relaxation_and_ground_state": ["The learned potential PET-MAD, first guess at the structure, which DFT may not use (8 atoms): 13 s on 4 vCPUs (AMD EPYC).", "r²SCAN single point, 9 runs: from 5 s (2 atoms, 1,372 k-points, light settings) to 16 s (8 atoms, 192 k-points, spin-polarised, light settings) on 4 vCPUs (Intel Xeon), summing to 94 s.", "r²SCAN relaxation, 4 runs (8 atoms): from 7 s (200 k-points, 5 steps) to 11 s (480 k-points, 5 steps) on 16 vCPUs (Intel Xeon), summing to 40 s.", "r²SCAN relaxation, 3 runs: from 7 s (8 atoms, 90 k-points, 2 steps) to 11 s (2 atoms, 4,394 k-points, 4 steps) on 4 vCPUs (Intel Xeon), summing to 26 s.", "r²SCAN single point with band energies (2 atoms, 11×11×11 k-mesh, bands at 176 k-points): 7 s on 4 vCPUs (Intel Xeon).", "Together these used 20 vCPU-minutes."]}}